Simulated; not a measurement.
{"formula": "NiTa2O6", "space_group": "P4_2/mnm", "property": "band gap and magnetic moments under pressure", "method": {"name": "r²SCAN+U (U = 2.4 eV on Ni), from cells of slightly less and more volume with the shape and atoms relaxed, at 0 K", "program": "dft", "known_error": "In our tests of r²SCAN on nine mostly stiff crystals without moments, the gap's dE/d ln V was on average 1.0 eV from the measured one and its dE/dP 7 meV per GPa, though a soft crystal's error per GPa can be many times that, and those tests say nothing of a magnet's slopes."}, "notes": ["The slopes leave out spin–orbit coupling, which can change them.", "The remaining notes are on the crystal's structure and ground state.", "In our tests on oxides of divalent Mn or Ni, the gap in r²SCAN with a U was mostly too narrow, by up to 1.8 eV.", "r²SCAN+U can choose the wrong magnetic order, or give one to a crystal that really has none."], "values": {"gap_slope_with_pressure_meV_per_GPa": 16.2, "gap_slope_with_log_volume_eV": -3.38, "least_direct_gap_slope_with_log_volume_eV": -4.19, "log_moment_slope_with_log_volume": 0.06, "hydrostatic_bulk_modulus_GPa": 209}, "structure": {"cell": {"a": 4.73, "c": 9.114}, "sites": [["Ni", "2a", 0, 0, 0], ["Ta", "4e", 0, 0, 0.3314], ["O", "4f", 0.31, 0.31, 0], ["O", "8j", 0.2971, 0.2971, 0.3255]], "relaxed_in": "r²SCAN+U (U = 2.4 eV on Ni)", "starting_structure": "a measured one from the Crystallography Open Database"}, "ground_state": {"method": "r²SCAN+U", "program": "dft", "energy_above_hull_meV_per_atom": 0, "band_gap_eV": 3.37, "band_gap_with_spin_orbit_eV": 3.37, "magnetic_order": "antiferromagnetic"}, "notes_on_the_results": {"notes": ["With 2% less and more volume (steps of 0.02 in ln V), and the shape and atoms relaxed, in the same magnetic order, the pressure changes by +4.38 and −3.98 GPa, which is a bulk modulus of 209 GPa. Each 1% of volume changes a by 0.39% and c by 0.22%.", "The r²SCAN+U gap changes by +68 meV when squeezed and by −67 meV when stretched, so dE/d ln V is −3.38 eV and dE/dP is 16.2 meV per GPa.", "The least direct gap changes by +85 meV when squeezed and by −83 meV when stretched, so its dE/d ln V is −4.19 eV and its dE/dP is 20.0 meV per GPa.", "The integral of the spin density's size, which is 0.22 μB per atom, changes by −0.13% when squeezed and by +0.11% when stretched, so d ln m/d ln V is 0.06."]}, "run_times": {"this_property": ["r²SCAN+U relaxation in a fixed cell, 6 runs (36 atoms, 90 k-points, spin-polarised): from 60 s (2 steps) to 5.2 min (5 steps) on 16 vCPUs, summing to 18 min.", "r²SCAN+U single point with band energies, 3 runs (36 atoms, 90 k-points, bands at 53 k-points, spin-polarised): 2.3 to 4.1 min each on 16 vCPUs, summing to 9.4 min.", "Together these used 7.3 vCPU-hours."]}}